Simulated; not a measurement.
{"formula": "Ag2HfTeO6", "space_group": "Fm-3m", "property": "effective masses", "method": {"name": "r²SCAN without spin–orbit coupling or phonons, as the bare bands' conductivity masses, averaged over each edge's carriers at 300 K", "program": "The DFT code and BoltzTraP2 26.3.1", "known_error": "We have no test on bands as narrow as its holes', whose masses depend strongly on the functional, and whose real carriers often hop as small polarons, while in our tests the electrons' masses of 12 semiconductors were 8% off HSE06's."}, "notes": ["The distance to the next band is the least at one k-point, among the states within 0.1 eV of the edge.", "Spin–orbit coupling on its heavy atoms can change the masses markedly.", "The remaining notes are on the crystal's structure and ground state.", "r²SCAN puts Cu's and Ag's filled d levels too high, so such a compound's gap is typically 0.8 to 1.5 eV too narrow, and can close."], "values": {"electron_mass_mₑ": 0.33, "electron_density_of_states_mass_mₑ": 0.32, "effective_density_of_conduction_states_at_300_K_per_cm3": 4.6e+18, "conduction_bottom_at": "Γ", "distance_to_the_next_conduction_band_eV": 1.82, "hole_mass_mₑ": 3.4, "hole_density_of_states_mass_mₑ": 6.9, "effective_density_of_valence_states_at_300_K_per_cm3": 4.6e+20, "valence_top_at": "X", "distance_to_the_next_valence_band_eV": 0.0}, "structure": {"cell": {"a": 7.931}, "sites": [["Ag", "8c", 0.25, 0.25, 0.25], ["Hf", "4a", 0, 0, 0], ["Te", "4b", 0.5, 0.5, 0.5], ["O", "24e", 0.2595, 0, 0]], "relaxed_in": "r²SCAN", "starting_structure": "a calculated one from the Alexandria database"}, "ground_state": {"method": "r²SCAN", "program": "dft", "energy_above_hull_meV_per_atom": 35, "magnetic_order": "none"}, "run_times": {"this_property": ["r²SCAN single point with band energies, 4 runs (10 atoms, 4×4×4 k-mesh): from 9 s (bands at 22 k-points) to 18 s (bands at 162 k-points) on 4 vCPUs (Intel Xeon), summing to 49 s.", "r²SCAN single point with band energies, 2 runs (10 atoms, 4×4×4 k-mesh, bands at 320 k-points): 7 to 9 s each on 16 vCPUs.", "BoltzTraP2, band interpolation and Boltzmann transport (10 atoms, 7 bands, 298 irreducible k-points): 16 s on 4 vCPUs (AMD EPYC).", "Together these used 8.6 vCPU-minutes."]}}